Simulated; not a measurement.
{"material": "amorphous Al₀.₆B₀.₄O₁.₀₉N₀.₂₇ on 4H-SiC", "family": "amorphous insulators on GaN and silicon carbide", "design": {"channel": "4H-SiC", "host": "Al", "guest": "B", "share": 0.4, "nitrogen": 0.2}, "what": "one periodic stack of amorphous Al₀.₆B₀.₄O₁.₀₉N₀.₂₇ and 4H-SiC(0001), with two interfaces", "formula": "Al31B21C120H24N16O66Si120", "method": "Quenched from the melt with the learned potential PET-MAD, and partly relaxed in r²SCAN with the channel's inner planes held. The barriers use this stack's line-up, HSE06 edges for the channel, and dielectric-dependent PBE0 edges for the vibrating glass. The channel is two mirrored halves, whose backs are capped with hydrogen and face each other across a gap.", "check_against_measurements": {"summary": "Barriers for holes were compared with 18 photoemission values from three groups, mostly of simple oxides on GaN. A change of insulator within one group's values was 0.63 eV off, against 1.03 eV for predicting no change, but among the metal oxides alone it was hardly better than predicting no change. Barriers for electrons failed the same check (1.6 eV off, no better than no change), and oxynitrides, the interface's own dipole and the other properties are unchecked.", "properties": {"barrier for holes": {"bar": "missed, with an error in a change of 0.63 eV, where 0.5 was allowed and predicting no change gives 1.03", "least_change_taken_as_resolved": "0.65 eV"}}, "failed": {"barrier for electrons": "an error in a change of 1.63 eV, against a bar of 0.50 and 1.60 for predicting no change"}}, "known_limit": "Against 12 measured cases on GaN and SiC, ten of this method's conduction edges were within about 0.8 eV, as often high as low. MgO's was about 3 eV too low, and that of an oxide of Al and Ti 1.5 eV too high. So a change in the barrier for electrons between insulators was no better than predicting none.", "caveats": ["By our own rule, a cell is partly crystallised if its cations' strongest Bragg peak is over half a perfect crystal's. Glassy ones have 0.15 to 0.4 of it, and some lie between.", "The hybrid's gaps of these glasses can miss those of real films by about 2 eV either way. Silica's is 9.9 eV against a measured 8.9 (Afanas'ev and Stesmans, 2000), and MgO's barriers on GaN are 2.3 eV for holes and 0.1 for electrons, against a measured 1.2 and 2.8 (Supardan and colleagues, 2019)."], "against_photoemission": "This very pair wasn't compared. In the check's Al₂O₃ on 4H-SiC, the insulator's conduction edge over the channel's valence edge is 0.82 eV below one group's measured value, and the barrier for holes is 0.71 eV above one group's measured value. Nitrogen moves the valence edge, and this design may miss by another amount.", "quench_ps": 13.8, "partly_crystallised": false, "strongest_bragg_peak_of_the_cations": 0.217, "barriers_ev": {"electrons": 1.893, "holes": 1.983}, "r2scan_gap_at_one_k_point_ev": 1.983, "largest_force_left_ev_angstrom": 0.079, "structure_from_learned_potential": {"lattice_angstrom": [[9.228, 5.328, 0.0], [-9.228, 5.328, 0.0], [0.0, 0.0, 46.812]], "sites_fractional": [["Si", 0.0005, 0.5066, 0.5838], ["Si", 0.1667, 0.8365, 0.5835], ["Si", 0.0018, 0.0052, 0.5869], ["Si", 0.1685, 0.3406, 0.5858], ["Si", 0.3316, 0.6761, 0.586], ["Si", 0.3358, 0.1719, 0.5863], ["Si", 0.4979, 0.5029, 0.5842], ["Si", 0.6689, 0.8387, 0.5853], ["Si", 0.5028, 0.0078, 0.5847], ["Si", 0.6682, 0.3397, 0.5852], ["Si", 0.8307, 0.6686, 0.5857], ["Si", 0.8359, 0.178, 0.5881], ["C", 0.1672, 0.6714, 0.5707], ["C", 0.3338, 0.0044, 0.5717], ["C", 0.168, 0.1711, 0.5733], ["C", 0.3332, 0.508, 0.5723], ["C", 0.5025, 0.8388, 0.5728], ["C", 0.5001, 0.3372, 0.5717], ["C", 0.6671, 0.672, 0.5721], ["C", 0.8347, 0.007, 0.5739], ["C", 0.6697, 0.1732, 0.5719], ["C", 0.8326, 0.5053, 0.5716], ["C", 0.9984, 0.8366, 0.5729], ["C", 0.0008, 0.3379, 0.5723], ["Si", 0.167, 0.6671, 0.531], ["Si", 0.3337, 0.0012, 0.5315], ["Si", 0.167, 0.1673, 0.5323], ["Si", 0.3328, 0.5015, 0.5318], ["Si", 0.5005, 0.834, 0.5318], ["Si", 0.4997, 0.3334, 0.5316], ["Si", 0.6668, 0.6677, 0.5315], ["Si", 0.8335, 0.0016, 0.5324], ["Si", 0.6676, 0.1679, 0.5318], ["Si", 0.8328, 0.5007, 0.5314], ["Si", 0.9994, 0.8338, 0.5319], ["Si", 0.9997, 0.3334, 0.5319], ["C", 0.1667, 0.5, 0.5183], ["C", 0.3333, 0.8333, 0.5183], ["C", 0.1667, 1.0, 0.5183], ["C", 0.3333, 0.3333, 0.5183], ["C", 0.5, 0.6667, 0.5183], ["C", 0.5, 0.1667, 0.5183], ["C", 0.6667, 0.5, 0.5183], ["C", 0.8333, 0.8333, 0.5183], ["C", 0.6667, 1.0, 0.5183], ["C", 0.8333, 0.3333, 0.5183], ["C", 0.0, 0.6667, 0.5183], ["C", 0.0, 0.1667, 0.5183], ["Si", 0.1667, 0.5, 0.4778], ["Si", 0.3333, 0.8333, 0.4778], ["Si", 0.1667, 1.0, 0.4778], ["Si", 0.3333, 0.3333, 0.4778], ["Si", 0.5, 0.6667, 0.4778], ["Si", 0.5, 0.1667, 0.4778], ["Si", 0.6667, 0.5, 0.4778], ["Si", 0.8333, 0.8333, 0.4778], ["Si", 0.6667, 1.0, 0.4778], ["Si", 0.8333, 0.3333, 0.4778], ["Si", 0.0, 0.6667, 0.4778], ["Si", 0.0, 0.1667, 0.4778], ["C", 0.1667, 0.6667, 0.4644], ["C", 0.3333, 0.0, 0.4644], ["C", 0.1667, 0.1667, 0.4644], ["C", 0.3333, 0.5, 0.4644], ["C", 0.5, 0.8333, 0.4644], ["C", 0.5, 0.3333, 0.4644], ["C", 0.6667, 0.6667, 0.4644], ["C", 0.8333, 0.0, 0.4644], ["C", 0.6667, 0.1667, 0.4644], ["C", 0.8333, 0.5, 0.4644], ["C", 0.0, 0.8333, 0.4644], ["C", 0.0, 0.3333, 0.4644], ["Si", 0.1667, 0.6667, 0.424], ["Si", 0.3333, 0.0, 0.424], ["Si", 0.1667, 0.1667, 0.424], ["Si", 0.3333, 0.5, 0.424], ["Si", 0.5, 0.8333, 0.424], ["Si", 0.5, 0.3333, 0.424], ["Si", 0.6667, 0.6667, 0.424], ["Si", 0.8333, 0.0, 0.424], ["Si", 0.6667, 0.1667, 0.424], ["Si", 0.8333, 0.5, 0.424], ["Si", 0.0, 0.8333, 0.424], ["Si", 0.0, 0.3333, 0.424], ["C", 1.0, 0.5, 0.4107], ["C", 0.1667, 0.8333, 0.4107], ["C", 0.0, 0.0, 0.4107], ["C", 0.1667, 0.3333, 0.4107], ["C", 0.3333, 0.6667, 0.4107], ["C", 0.3333, 0.1667, 0.4107], ["C", 0.5, 0.5, 0.4107], ["C", 0.6667, 0.8333, 0.4107], ["C", 0.5, 1.0, 0.4107], ["C", 0.6667, 0.3333, 0.4107], ["C", 0.8333, 0.6667, 0.4107], ["C", 0.8333, 0.1667, 0.4107], ["Si", 1.0, 0.5, 0.3703], ["Si", 0.1667, 0.8333, 0.3703], ["Si", 0.0, 0.0, 0.3703], ["Si", 0.1667, 0.3333, 0.3703], ["Si", 0.3333, 0.6667, 0.3703], ["Si", 0.3333, 0.1667, 0.3703], ["Si", 0.5, 0.5, 0.3703], ["Si", 0.6667, 0.8333, 0.3703], ["Si", 0.5, 1.0, 0.3703], ["Si", 0.6667, 0.3333, 0.3703], ["Si", 0.8333, 0.6667, 0.3703], ["Si", 0.8333, 0.1667, 0.3703], ["C", 0.1667, 0.6667, 0.3568], ["C", 0.3333, 0.0, 0.3568], ["C", 0.1667, 0.1667, 0.3568], ["C", 0.3333, 0.5, 0.3568], ["C", 0.5, 0.8333, 0.3568], ["C", 0.5, 0.3333, 0.3568], ["C", 0.6667, 0.6667, 0.3568], ["C", 0.8333, 0.0, 0.3568], ["C", 0.6667, 0.1667, 0.3568], ["C", 0.8333, 0.5, 0.3568], ["C", 0.0, 0.8333, 0.3568], ["C", 0.0, 0.3333, 0.3568], ["H", 0.1667, 0.6667, 0.3339], ["H", 0.3333, 0.0, 0.3339], ["H", 0.1667, 0.1667, 0.3339], ["H", 0.3333, 0.5, 0.3339], ["H", 0.5, 0.8333, 0.3339], ["H", 0.5, 0.3333, 0.3339], ["H", 0.6667, 0.6667, 0.3339], ["H", 0.8333, 0.0, 0.3339], ["H", 0.6667, 0.1667, 0.3339], ["H", 0.8333, 0.5, 0.3339], ["H", 0.0, 0.8333, 0.3339], ["H", 0.0, 0.3333, 0.3339], ["Si", 0.9987, 0.5036, 0.9998], ["Si", 0.1662, 0.8365, 0.0015], ["Si", 0.0012, 0.0037, 0.0013], ["Si", 0.1689, 0.3382, 0.9986], ["Si", 0.3344, 0.6702, 0.0009], ["Si", 0.3307, 0.1711, 0.9993], ["Si", 0.5003, 0.5105, 0.9974], ["Si", 0.6713, 0.8393, 0.002], ["Si", 0.4962, 0.0008, 0.9993], ["Si", 0.6652, 0.333, 0.9997], ["Si", 0.8344, 0.6694, 0.0002], ["Si", 0.8377, 0.1747, 0.9999], ["C", 0.1659, 0.6692, 0.0131], ["C", 0.3332, 0.0037, 0.0134], ["C", 0.1671, 0.1702, 0.014], ["C", 0.3336, 0.5042, 0.0135], ["C", 0.5019, 0.8383, 0.0134], ["C", 0.5005, 0.3389, 0.0116], ["C", 0.6689, 0.6703, 0.0134], ["C", 0.8356, 0.0072, 0.0138], ["C", 0.6655, 0.1665, 0.0125], ["C", 0.8311, 0.5008, 0.0129], ["C", 1.0, 0.8349, 0.0141], ["C", 0.0019, 0.3394, 0.0132], ["Si", 0.1663, 0.6664, 0.0539], ["Si", 0.3334, 0.001, 0.0539], ["Si", 0.1672, 0.1676, 0.0538], ["Si", 0.3333, 0.5002, 0.0535], ["Si", 0.5004, 0.8345, 0.054], ["Si", 0.4999, 0.3347, 0.053], ["Si", 0.6666, 0.6664, 0.0538], ["Si", 0.834, 0.0018, 0.0541], ["Si", 0.6662, 0.1662, 0.0536], ["Si", 0.8324, 0.4998, 0.0537], ["Si", 0.0001, 0.8337, 0.0542], ["Si", 0.0008, 0.3345, 0.0536], ["C", 0.1667, 0.5, 0.0671], ["C", 0.3333, 0.8333, 0.0671], ["C", 0.1667, 1.0, 0.0671], ["C", 0.3333, 0.3333, 0.0671], ["C", 0.5, 0.6667, 0.0671], ["C", 0.5, 0.1667, 0.0671], ["C", 0.6667, 0.5, 0.0671], ["C", 0.8333, 0.8333, 0.0671], ["C", 0.6667, 1.0, 0.0671], ["C", 0.8333, 0.3333, 0.0671], ["C", 0.0, 0.6667, 0.0671], ["C", 0.0, 0.1667, 0.0671], ["Si", 0.1667, 0.5, 0.1076], ["Si", 0.3333, 0.8333, 0.1076], ["Si", 0.1667, 1.0, 0.1076], ["Si", 0.3333, 0.3333, 0.1076], ["Si", 0.5, 0.6667, 0.1076], ["Si", 0.5, 0.1667, 0.1076], ["Si", 0.6667, 0.5, 0.1076], ["Si", 0.8333, 0.8333, 0.1076], ["Si", 0.6667, 1.0, 0.1076], ["Si", 0.8333, 0.3333, 0.1076], ["Si", 0.0, 0.6667, 0.1076], ["Si", 0.0, 0.1667, 0.1076], ["C", 0.1667, 0.6667, 0.121], ["C", 0.3333, 0.0, 0.121], ["C", 0.1667, 0.1667, 0.121], ["C", 0.3333, 0.5, 0.121], ["C", 0.5, 0.8333, 0.121], ["C", 0.5, 0.3333, 0.121], ["C", 0.6667, 0.6667, 0.121], ["C", 0.8333, 0.0, 0.121], ["C", 0.6667, 0.1667, 0.121], ["C", 0.8333, 0.5, 0.121], ["C", 0.0, 0.8333, 0.121], ["C", 0.0, 0.3333, 0.121], ["Si", 0.1667, 0.6667, 0.1614], ["Si", 0.3333, 0.0, 0.1614], ["Si", 0.1667, 0.1667, 0.1614], ["Si", 0.3333, 0.5, 0.1614], ["Si", 0.5, 0.8333, 0.1614], ["Si", 0.5, 0.3333, 0.1614], ["Si", 0.6667, 0.6667, 0.1614], ["Si", 0.8333, 0.0, 0.1614], ["Si", 0.6667, 0.1667, 0.1614], ["Si", 0.8333, 0.5, 0.1614], ["Si", 0.0, 0.8333, 0.1614], ["Si", 0.0, 0.3333, 0.1614], ["C", 1.0, 0.5, 0.1747], ["C", 0.1667, 0.8333, 0.1747], ["C", 0.0, 0.0, 0.1747], ["C", 0.1667, 0.3333, 0.1747], ["C", 0.3333, 0.6667, 0.1747], ["C", 0.3333, 0.1667, 0.1747], ["C", 0.5, 0.5, 0.1747], ["C", 0.6667, 0.8333, 0.1747], ["C", 0.5, 1.0, 0.1747], ["C", 0.6667, 0.3333, 0.1747], ["C", 0.8333, 0.6667, 0.1747], ["C", 0.8333, 0.1667, 0.1747], ["Si", 1.0, 0.5, 0.2151], ["Si", 0.1667, 0.8333, 0.2151], ["Si", 0.0, 0.0, 0.2151], ["Si", 0.1667, 0.3333, 0.2151], ["Si", 0.3333, 0.6667, 0.2151], ["Si", 0.3333, 0.1667, 0.2151], ["Si", 0.5, 0.5, 0.2151], ["Si", 0.6667, 0.8333, 0.2151], ["Si", 0.5, 1.0, 0.2151], ["Si", 0.6667, 0.3333, 0.2151], ["Si", 0.8333, 0.6667, 0.2151], ["Si", 0.8333, 0.1667, 0.2151], ["C", 0.1667, 0.6667, 0.2286], ["C", 0.3333, 0.0, 0.2286], ["C", 0.1667, 0.1667, 0.2286], ["C", 0.3333, 0.5, 0.2286], ["C", 0.5, 0.8333, 0.2286], ["C", 0.5, 0.3333, 0.2286], ["C", 0.6667, 0.6667, 0.2286], ["C", 0.8333, 0.0, 0.2286], ["C", 0.6667, 0.1667, 0.2286], ["C", 0.8333, 0.5, 0.2286], ["C", 0.0, 0.8333, 0.2286], ["C", 0.0, 0.3333, 0.2286], ["H", 0.1667, 0.6667, 0.2515], ["H", 0.3333, 0.0, 0.2515], ["H", 0.1667, 0.1667, 0.2515], ["H", 0.3333, 0.5, 0.2515], ["H", 0.5, 0.8333, 0.2515], ["H", 0.5, 0.3333, 0.2515], ["H", 0.6667, 0.6667, 0.2515], ["H", 0.8333, 0.0, 0.2515], ["H", 0.6667, 0.1667, 0.2515], ["H", 0.8333, 0.5, 0.2515], ["H", 0.0, 0.8333, 0.2515], ["H", 0.0, 0.3333, 0.2515], ["O", 0.6809, 0.7573, 0.9192], ["Al", 0.1724, 0.8687, 0.686], ["O", 0.0877, 0.4463, 0.9064], ["O", 0.895, 0.4894, 0.669], ["O", 0.8961, 0.0357, 0.6707], ["N", 0.3296, 0.1693, 0.9618], ["B", 0.1411, 0.6614, 0.8249], ["Al", 0.9158, 0.3554, 0.8368], ["B", 0.3718, 0.9317, 0.7315], ["O", 0.3054, 0.8286, 0.7515], ["Al", 0.8725, 0.6332, 0.6548], ["Al", 0.9902, 0.9695, 0.8932], ["B", 0.6516, 0.9031, 0.8002], ["O", 0.663, 0.3335, 0.6203], ["O", 0.1224, 0.706, 0.7056], ["Al", 0.5913, 0.3248, 0.8455], ["Al", 0.4916, 0.1667, 0.9469], ["B", 0.494, 0.3361, 0.9007], ["O", 0.5436, 0.9758, 0.844], ["B", 0.8948, 0.1296, 0.6922], ["Al", 0.1436, 0.4224, 0.7539], ["Al", 0.7563, 0.0142, 0.6434], ["Al", 0.5132, 0.1776, 0.6338], ["O", 0.9655, 0.6599, 0.76], ["N", 0.3216, 0.7053, 0.6226], ["B", 0.6821, 0.6133, 0.6995], ["Al", 0.5234, 0.7035, 0.9459], ["O", 0.4991, 0.5103, 0.6188], ["O", 0.8101, 0.256, 0.9106], ["O", 0.2969, 0.6499, 0.8861], ["O", 0.6803, 0.8358, 0.9667], ["O", 0.3644, 0.947, 0.8768], ["O", 0.6662, 0.305, 0.964], ["N", 0.1573, 0.9913, 0.8738], ["B", 0.217, 0.0664, 0.7913], ["O", 0.1028, 0.4416, 0.6664], ["O", 0.1977, 0.0544, 0.675], ["Al", 0.0436, 0.5235, 0.6928], ["O", 0.3559, 0.1739, 0.6213], ["Al", 0.3376, 0.3516, 0.9472], ["O", 0.8588, 0.1973, 0.9641], ["O", 0.6602, 0.8589, 0.8275], ["O", 0.55, 0.2498, 0.9128], ["O", 0.4534, 0.7969, 0.9222], ["Al", 0.8338, 0.8281, 0.946], ["Al", 0.5982, 0.0809, 0.6892], ["O", 0.5044, 0.9905, 0.72], ["B", 0.6928, 0.8074, 0.8905], ["Al", 0.7398, 0.3624, 0.8938], ["O", 0.2567, 0.7767, 0.8147], ["B", 0.4408, 0.5092, 0.6832], ["O", 0.2781, 0.9814, 0.7195], ["Al", 0.4377, 0.7827, 0.6552], ["O", 0.9897, 0.2316, 0.7627], ["O", 0.9779, 0.507, 0.9645], ["B", 0.1747, 0.5872, 0.9039], ["O", 0.9961, 0.5148, 0.6182], ["O", 0.0012, 0.1829, 0.7126], ["O", 0.1678, 0.8378, 0.9651], ["O", 0.795, 0.6682, 0.7168], ["N", 0.2639, 0.0947, 0.7652], ["B", 0.2654, 0.9736, 0.8897], ["Al", 0.9385, 0.3758, 0.6428], ["O", 0.5063, 0.0207, 0.6197], ["O", 0.4607, 0.1446, 0.8449], ["O", 0.866, 0.2626, 0.803], ["N", 0.1718, 0.0433, 0.818], ["O", 0.5941, 0.9463, 0.6655], ["Al", 0.9768, 0.6563, 0.9373], ["O", 0.1695, 0.8285, 0.6189], ["N", 0.6136, 0.4828, 0.7624], ["O", 0.9305, 0.9964, 0.7457], ["Al", 0.6215, 0.6531, 0.6394], ["B", 0.3, 0.1056, 0.7371], ["O", 0.3767, 0.2337, 0.7216], ["B", 0.8354, 0.9258, 0.7687], ["O", 0.3505, 0.6979, 0.9662], ["Al", 0.2646, 0.462, 0.6487], ["O", 0.1545, 0.6865, 0.9217], ["Al", 0.8037, 0.6526, 0.754], ["N", 0.168, 0.3268, 0.9627], ["Al", 0.8426, 0.3507, 0.9439], ["Al", 0.1069, 0.6539, 0.7449], ["O", 0.5842, 0.4171, 0.8157], ["Al", 0.1533, 0.9884, 0.9462], ["B", 0.5981, 0.4482, 0.7895], ["O", 0.1761, 0.3509, 0.6204], ["O", 0.197, 0.5879, 0.7713], ["B", 0.1704, 0.0187, 0.8452], ["N", 0.839, 0.1893, 0.6256], ["O", 0.6738, 0.8361, 0.6235], ["O", 0.4728, 0.9994, 0.9627], ["O", 0.3372, 0.3664, 0.6732], ["N", 0.7889, 0.0105, 0.7853], ["N", 0.5656, 0.8013, 0.8768], ["N", 0.5322, 0.5253, 0.7062], ["Al", 0.4523, 0.4213, 0.739], ["O", 0.5075, 0.1743, 0.6725], ["O", 0.9624, 0.2535, 0.8577], ["B", 0.9749, 0.1356, 0.7405], ["O", 0.8221, 0.8644, 0.8776], ["B", 0.5875, 0.8762, 0.8494], ["O", 0.988, 0.8412, 0.923], ["O", 0.582, 0.4083, 0.8778], ["O", 0.8402, 0.4992, 0.9198], ["O", 0.7859, 0.7859, 0.7726], ["B", 0.4341, 0.752, 0.8934], ["Al", 0.3165, 0.8197, 0.9426], ["N", 0.4427, 0.6181, 0.6644], ["N", 0.0044, 0.1258, 0.9116], ["B", 0.2516, 0.7837, 0.6327], ["O", 0.8496, 0.6829, 0.9645], ["O", 0.0048, 0.8088, 0.6664], ["O", 0.715, 0.6347, 0.6693], ["O", 0.9975, 0.0003, 0.6217], ["O", 0.2925, 0.4066, 0.7493], ["N", 0.994, 0.997, 0.9647], ["O", 0.384, 0.345, 0.9114], ["O", 0.5245, 0.8416, 0.786], ["O", 0.7916, 0.17, 0.6911], ["O", 0.29, 0.8277, 0.6618], ["B", 0.8719, 0.1659, 0.7868], ["Al", 0.0074, 0.1675, 0.9486], ["B", 0.4562, 0.023, 0.8545], ["Al", 0.3395, 0.7572, 0.784], ["N", 0.4895, 0.5256, 0.9613], ["Al", 0.3604, 0.2138, 0.683], ["Al", 0.9748, 0.2638, 0.8936], ["O", 0.8072, 0.6605, 0.6212], ["O", 0.0547, 0.4714, 0.7276], ["Al", 0.0302, 0.9835, 0.6568], ["N", 0.0318, 0.5473, 0.8346], ["O", 0.7567, 0.3418, 0.8561], ["O", 0.2773, 0.9791, 0.9196]]}, "structure_after_r2scan": {"lattice_angstrom": [[9.228, 5.328, 0.0], [-9.228, 5.328, 0.0], [0.0, 0.0, 46.812]], "sites_fractional": [["Si", 0.9993, 0.5005, 0.5844], ["Si", 0.1665, 0.8327, 0.5836], ["Si", 0.0017, 0.9999, 0.5869], ["Si", 0.1671, 0.3352, 0.5858], ["Si", 0.3309, 0.6722, 0.5862], ["Si", 0.3346, 0.1674, 0.5863], ["Si", 0.4952, 0.4984, 0.5843], ["Si", 0.6685, 0.8338, 0.5846], ["Si", 0.5017, 0.0031, 0.5846], ["Si", 0.6666, 0.3345, 0.5852], ["Si", 0.8326, 0.6638, 0.5844], ["Si", 0.8324, 0.1691, 0.5878], ["C", 0.1651, 0.6665, 0.571], ["C", 0.3328, 0.0003, 0.5716], ["C", 0.1671, 0.1668, 0.5732], ["C", 0.3316, 0.5036, 0.5723], ["C", 0.5024, 0.8349, 0.5725], ["C", 0.4992, 0.334, 0.5718], ["C", 0.6667, 0.6669, 0.5719], ["C", 0.8347, 0.0017, 0.5735], ["C", 0.6683, 0.169, 0.5716], ["C", 0.8323, 0.4999, 0.5715], ["C", 0.9987, 0.8327, 0.5725], ["C", 0.9992, 0.3327, 0.5725], ["Si", 0.1665, 0.6661, 0.5313], ["Si", 0.3334, 0.0005, 0.5315], ["Si", 0.1668, 0.1665, 0.5323], ["Si", 0.3325, 0.5008, 0.5319], ["Si", 0.5005, 0.8335, 0.5318], ["Si", 0.4995, 0.3329, 0.5317], ["Si", 0.6667, 0.6668, 0.5314], ["Si", 0.8336, 0.0009, 0.5323], ["Si", 0.6674, 0.1673, 0.5317], ["Si", 0.8328, 0.4996, 0.5314], ["Si", 0.9997, 0.8332, 0.5317], ["Si", 0.9994, 0.3327, 0.5321], ["C", 0.1667, 0.5, 0.5183], ["C", 0.3333, 0.8333, 0.5183], ["C", 0.1667, 1.0, 0.5183], ["C", 0.3333, 0.3333, 0.5183], ["C", 0.5, 0.6667, 0.5183], ["C", 0.5, 0.1667, 0.5183], ["C", 0.6667, 0.5, 0.5183], ["C", 0.8333, 0.8333, 0.5183], ["C", 0.6667, 1.0, 0.5183], ["C", 0.8333, 0.3333, 0.5183], ["C", 0.0, 0.6667, 0.5183], ["C", 0.0, 0.1667, 0.5183], ["Si", 0.1667, 0.5, 0.4778], ["Si", 0.3333, 0.8333, 0.4778], ["Si", 0.1667, 1.0, 0.4778], ["Si", 0.3333, 0.3333, 0.4778], ["Si", 0.5, 0.6667, 0.4778], ["Si", 0.5, 0.1667, 0.4778], ["Si", 0.6667, 0.5, 0.4778], ["Si", 0.8333, 0.8333, 0.4778], ["Si", 0.6667, 1.0, 0.4778], ["Si", 0.8333, 0.3333, 0.4778], ["Si", 0.0, 0.6667, 0.4778], ["Si", 0.0, 0.1667, 0.4778], ["C", 0.1667, 0.6667, 0.4644], ["C", 0.3333, 0.0, 0.4644], ["C", 0.1667, 0.1667, 0.4644], ["C", 0.3333, 0.5, 0.4644], ["C", 0.5, 0.8333, 0.4644], ["C", 0.5, 0.3333, 0.4644], ["C", 0.6667, 0.6667, 0.4644], ["C", 0.8333, 0.0, 0.4644], ["C", 0.6667, 0.1667, 0.4644], ["C", 0.8333, 0.5, 0.4644], ["C", 0.0, 0.8333, 0.4644], ["C", 0.0, 0.3333, 0.4644], ["Si", 0.1667, 0.6667, 0.424], ["Si", 0.3333, 0.0, 0.424], ["Si", 0.1667, 0.1667, 0.424], ["Si", 0.3333, 0.5, 0.424], ["Si", 0.5, 0.8333, 0.424], ["Si", 0.5, 0.3333, 0.424], ["Si", 0.6667, 0.6667, 0.424], ["Si", 0.8333, 0.0, 0.424], ["Si", 0.6667, 0.1667, 0.424], ["Si", 0.8333, 0.5, 0.424], ["Si", 0.0, 0.8333, 0.424], ["Si", 0.0, 0.3333, 0.424], ["C", 1.0, 0.5, 0.4107], ["C", 0.1667, 0.8333, 0.4107], ["C", 0.0, 0.0, 0.4107], ["C", 0.1667, 0.3333, 0.4107], ["C", 0.3333, 0.6667, 0.4107], ["C", 0.3333, 0.1667, 0.4107], ["C", 0.5, 0.5, 0.4107], ["C", 0.6667, 0.8333, 0.4107], ["C", 0.5, 1.0, 0.4107], ["C", 0.6667, 0.3333, 0.4107], ["C", 0.8333, 0.6667, 0.4107], ["C", 0.8333, 0.1667, 0.4107], ["Si", 1.0, 0.5, 0.3703], ["Si", 0.1667, 0.8333, 0.3703], ["Si", 0.0, 0.0, 0.3703], ["Si", 0.1667, 0.3333, 0.3703], ["Si", 0.3333, 0.6667, 0.3703], ["Si", 0.3333, 0.1667, 0.3703], ["Si", 0.5, 0.5, 0.3703], ["Si", 0.6667, 0.8333, 0.3703], ["Si", 0.5, 1.0, 0.3703], ["Si", 0.6667, 0.3333, 0.3703], ["Si", 0.8333, 0.6667, 0.3703], ["Si", 0.8333, 0.1667, 0.3703], ["C", 0.1667, 0.6667, 0.3568], ["C", 0.3333, 0.0, 0.3568], ["C", 0.1667, 0.1667, 0.3568], ["C", 0.3333, 0.5, 0.3568], ["C", 0.5, 0.8333, 0.3568], ["C", 0.5, 0.3333, 0.3568], ["C", 0.6667, 0.6667, 0.3568], ["C", 0.8333, 0.0, 0.3568], ["C", 0.6667, 0.1667, 0.3568], ["C", 0.8333, 0.5, 0.3568], ["C", 0.0, 0.8333, 0.3568], ["C", 0.0, 0.3333, 0.3568], ["H", 0.1667, 0.6667, 0.3339], ["H", 0.3333, 0.0, 0.3339], ["H", 0.1667, 0.1667, 0.3339], ["H", 0.3333, 0.5, 0.3339], ["H", 0.5, 0.8333, 0.3339], ["H", 0.5, 0.3333, 0.3339], ["H", 0.6667, 0.6667, 0.3339], ["H", 0.8333, 0.0, 0.3339], ["H", 0.6667, 0.1667, 0.3339], ["H", 0.8333, 0.5, 0.3339], ["H", 0.0, 0.8333, 0.3339], ["H", 0.0, 0.3333, 0.3339], ["Si", 0.9978, 0.4984, 0.9998], ["Si", 0.1659, 0.8307, 0.0016], ["Si", 0.0008, 0.9976, 0.0014], ["Si", 0.1686, 0.333, 0.9984], ["Si", 0.334, 0.6658, 0.0009], ["Si", 0.3302, 0.1652, 0.9992], ["Si", 0.4995, 0.505, 0.9974], ["Si", 0.6707, 0.8343, 0.0019], ["Si", 0.4963, 0.9956, 0.9995], ["Si", 0.6654, 0.3281, 0.9997], ["Si", 0.8338, 0.6643, 0.0003], ["Si", 0.8376, 0.1692, 0.0], ["C", 0.1653, 0.6642, 0.0132], ["C", 0.3328, 0.9989, 0.0134], ["C", 0.1669, 0.1656, 0.014], ["C", 0.3331, 0.4999, 0.0134], ["C", 0.5018, 0.8339, 0.0135], ["C", 0.5002, 0.334, 0.0115], ["C", 0.6684, 0.6659, 0.0134], ["C", 0.8352, 0.0022, 0.0138], ["C", 0.6657, 0.1622, 0.0127], ["C", 0.8306, 0.4965, 0.013], ["C", 0.9998, 0.8298, 0.0142], ["C", 0.0018, 0.3351, 0.0132], ["Si", 0.166, 0.6654, 0.0538], ["Si", 0.3332, 0.0002, 0.0538], ["Si", 0.1671, 0.1667, 0.0537], ["Si", 0.333, 0.4995, 0.0534], ["Si", 0.5005, 0.8338, 0.0539], ["Si", 0.4998, 0.3339, 0.0528], ["Si", 0.6665, 0.6656, 0.0537], ["Si", 0.8338, 0.001, 0.054], ["Si", 0.6663, 0.1653, 0.0535], ["Si", 0.8322, 0.4991, 0.0537], ["Si", 0.0, 0.8328, 0.0542], ["Si", 0.0009, 0.3339, 0.0535], ["C", 0.1667, 0.5, 0.0671], ["C", 0.3333, 0.8333, 0.0671], ["C", 0.1667, 1.0, 0.0671], ["C", 0.3333, 0.3333, 0.0671], ["C", 0.5, 0.6667, 0.0671], ["C", 0.5, 0.1667, 0.0671], ["C", 0.6667, 0.5, 0.0671], ["C", 0.8333, 0.8333, 0.0671], ["C", 0.6667, 1.0, 0.0671], ["C", 0.8333, 0.3333, 0.0671], ["C", 0.0, 0.6667, 0.0671], ["C", 0.0, 0.1667, 0.0671], ["Si", 0.1667, 0.5, 0.1076], ["Si", 0.3333, 0.8333, 0.1076], ["Si", 0.1667, 1.0, 0.1076], ["Si", 0.3333, 0.3333, 0.1076], ["Si", 0.5, 0.6667, 0.1076], ["Si", 0.5, 0.1667, 0.1076], ["Si", 0.6667, 0.5, 0.1076], ["Si", 0.8333, 0.8333, 0.1076], ["Si", 0.6667, 1.0, 0.1076], ["Si", 0.8333, 0.3333, 0.1076], ["Si", 0.0, 0.6667, 0.1076], ["Si", 0.0, 0.1667, 0.1076], ["C", 0.1667, 0.6667, 0.121], ["C", 0.3333, 0.0, 0.121], ["C", 0.1667, 0.1667, 0.121], ["C", 0.3333, 0.5, 0.121], ["C", 0.5, 0.8333, 0.121], ["C", 0.5, 0.3333, 0.121], ["C", 0.6667, 0.6667, 0.121], ["C", 0.8333, 0.0, 0.121], ["C", 0.6667, 0.1667, 0.121], ["C", 0.8333, 0.5, 0.121], ["C", 0.0, 0.8333, 0.121], ["C", 0.0, 0.3333, 0.121], ["Si", 0.1667, 0.6667, 0.1614], ["Si", 0.3333, 0.0, 0.1614], ["Si", 0.1667, 0.1667, 0.1614], ["Si", 0.3333, 0.5, 0.1614], ["Si", 0.5, 0.8333, 0.1614], ["Si", 0.5, 0.3333, 0.1614], ["Si", 0.6667, 0.6667, 0.1614], ["Si", 0.8333, 0.0, 0.1614], ["Si", 0.6667, 0.1667, 0.1614], ["Si", 0.8333, 0.5, 0.1614], ["Si", 0.0, 0.8333, 0.1614], ["Si", 0.0, 0.3333, 0.1614], ["C", 1.0, 0.5, 0.1747], ["C", 0.1667, 0.8333, 0.1747], ["C", 0.0, 0.0, 0.1747], ["C", 0.1667, 0.3333, 0.1747], ["C", 0.3333, 0.6667, 0.1747], ["C", 0.3333, 0.1667, 0.1747], ["C", 0.5, 0.5, 0.1747], ["C", 0.6667, 0.8333, 0.1747], ["C", 0.5, 1.0, 0.1747], ["C", 0.6667, 0.3333, 0.1747], ["C", 0.8333, 0.6667, 0.1747], ["C", 0.8333, 0.1667, 0.1747], ["Si", 1.0, 0.5, 0.2151], ["Si", 0.1667, 0.8333, 0.2151], ["Si", 0.0, 0.0, 0.2151], ["Si", 0.1667, 0.3333, 0.2151], ["Si", 0.3333, 0.6667, 0.2151], ["Si", 0.3333, 0.1667, 0.2151], ["Si", 0.5, 0.5, 0.2151], ["Si", 0.6667, 0.8333, 0.2151], ["Si", 0.5, 1.0, 0.2151], ["Si", 0.6667, 0.3333, 0.2151], ["Si", 0.8333, 0.6667, 0.2151], ["Si", 0.8333, 0.1667, 0.2151], ["C", 0.1667, 0.6667, 0.2286], ["C", 0.3333, 0.0, 0.2286], ["C", 0.1667, 0.1667, 0.2286], ["C", 0.3333, 0.5, 0.2286], ["C", 0.5, 0.8333, 0.2286], ["C", 0.5, 0.3333, 0.2286], ["C", 0.6667, 0.6667, 0.2286], ["C", 0.8333, 0.0, 0.2286], ["C", 0.6667, 0.1667, 0.2286], ["C", 0.8333, 0.5, 0.2286], ["C", 0.0, 0.8333, 0.2286], ["C", 0.0, 0.3333, 0.2286], ["H", 0.1667, 0.6667, 0.2515], ["H", 0.3333, 0.0, 0.2515], ["H", 0.1667, 0.1667, 0.2515], ["H", 0.3333, 0.5, 0.2515], ["H", 0.5, 0.8333, 0.2515], ["H", 0.5, 0.3333, 0.2515], ["H", 0.6667, 0.6667, 0.2515], ["H", 0.8333, 0.0, 0.2515], ["H", 0.6667, 0.1667, 0.2515], ["H", 0.8333, 0.5, 0.2515], ["H", 0.0, 0.8333, 0.2515], ["H", 0.0, 0.3333, 0.2515], ["O", 0.6822, 0.7468, 0.9195], ["Al", 0.1548, 0.8355, 0.6867], ["O", 0.084, 0.4296, 0.906], ["O", 0.8734, 0.4583, 0.6692], ["O", 0.8804, 0.0053, 0.6697], ["N", 0.3293, 0.1607, 0.9615], ["B", 0.1347, 0.6208, 0.8238], ["Al", 0.9052, 0.3172, 0.8362], ["B", 0.355, 0.8927, 0.7312], ["O", 0.2908, 0.7884, 0.7511], ["Al", 0.8605, 0.6059, 0.6552], ["Al", 0.99, 0.9541, 0.8931], ["B", 0.6395, 0.8603, 0.799], ["O", 0.6613, 0.3271, 0.6205], ["O", 0.1046, 0.6684, 0.7052], ["Al", 0.588, 0.2987, 0.8452], ["Al", 0.4923, 0.1577, 0.9473], ["B", 0.4941, 0.3218, 0.9004], ["O", 0.5354, 0.946, 0.8428], ["B", 0.8776, 0.0968, 0.6913], ["Al", 0.1274, 0.3817, 0.753], ["Al", 0.7401, 0.9949, 0.6436], ["Al", 0.5102, 0.1695, 0.6338], ["O", 0.949, 0.6173, 0.7591], ["N", 0.3225, 0.7052, 0.6221], ["B", 0.6644, 0.5757, 0.6978], ["Al", 0.5244, 0.6953, 0.9459], ["O", 0.4989, 0.5103, 0.619], ["O", 0.8095, 0.2411, 0.9111], ["O", 0.2965, 0.6315, 0.8866], ["O", 0.6799, 0.8286, 0.9666], ["O", 0.3634, 0.9239, 0.8771], ["O", 0.6663, 0.2975, 0.9641], ["N", 0.1588, 0.9724, 0.8746], ["B", 0.2131, 0.0302, 0.7916], ["O", 0.064, 0.3897, 0.6675], ["O", 0.1827, 0.0229, 0.6756], ["Al", 0.0184, 0.4842, 0.6935], ["O", 0.3553, 0.1687, 0.6211], ["Al", 0.3381, 0.3428, 0.947], ["O", 0.8598, 0.1887, 0.9643], ["O", 0.6475, 0.8228, 0.8268], ["O", 0.549, 0.2358, 0.9129], ["O", 0.4531, 0.7862, 0.922], ["Al", 0.8347, 0.8201, 0.946], ["Al", 0.5786, 0.0459, 0.6887], ["O", 0.4871, 0.954, 0.7195], ["B", 0.6928, 0.7919, 0.8904], ["Al", 0.7383, 0.3442, 0.8935], ["O", 0.2523, 0.7362, 0.8143], ["B", 0.4138, 0.4765, 0.6841], ["O", 0.2603, 0.9428, 0.72], ["Al", 0.4113, 0.7449, 0.6576], ["O", 0.9767, 0.1905, 0.7623], ["O", 0.9756, 0.4981, 0.9644], ["B", 0.1731, 0.5709, 0.9042], ["O", 0.9877, 0.4991, 0.6191], ["O", 0.9823, 0.1485, 0.712], ["O", 0.1674, 0.8289, 0.9654], ["O", 0.7797, 0.6195, 0.7143], ["N", 0.2623, 0.0636, 0.7656], ["B", 0.2664, 0.9536, 0.8902], ["Al", 0.9166, 0.3513, 0.6423], ["O", 0.5061, 0.017, 0.6193], ["O", 0.4577, 0.1187, 0.8447], ["O", 0.8519, 0.2166, 0.8032], ["N", 0.1649, 0.0035, 0.8182], ["O", 0.5746, 0.9113, 0.665], ["Al", 0.9736, 0.6428, 0.9371], ["O", 0.1684, 0.8251, 0.619], ["N", 0.6002, 0.4393, 0.7605], ["O", 0.9164, 0.957, 0.7438], ["Al", 0.6483, 0.6482, 0.6343], ["B", 0.2909, 0.0711, 0.7372], ["O", 0.3669, 0.1972, 0.7212], ["B", 0.8195, 0.8835, 0.7663], ["O", 0.3501, 0.6922, 0.9663], ["Al", 0.2293, 0.4125, 0.653], ["O", 0.1524, 0.6708, 0.9217], ["Al", 0.7886, 0.6097, 0.7518], ["N", 0.168, 0.3172, 0.9625], ["Al", 0.8421, 0.3395, 0.944], ["Al", 0.0938, 0.6151, 0.7449], ["O", 0.5815, 0.3844, 0.8144], ["Al", 0.1532, 0.9775, 0.9462], ["B", 0.5887, 0.4087, 0.7879], ["O", 0.172, 0.34, 0.6201], ["O", 0.185, 0.5472, 0.7704], ["B", 0.1682, 0.9897, 0.8456], ["N", 0.828, 0.1694, 0.625], ["O", 0.6775, 0.8251, 0.6222], ["O", 0.4737, 0.9922, 0.9631], ["O", 0.316, 0.3274, 0.6738], ["N", 0.7757, 0.9674, 0.7839], ["N", 0.5641, 0.7819, 0.8769], ["N", 0.5166, 0.4911, 0.7049], ["Al", 0.4382, 0.3836, 0.7377], ["O", 0.4967, 0.149, 0.6722], ["O", 0.9545, 0.2216, 0.8582], ["B", 0.9601, 0.097, 0.7396], ["O", 0.8221, 0.847, 0.8775], ["B", 0.5806, 0.8476, 0.8488], ["O", 0.989, 0.8289, 0.9233], ["O", 0.5804, 0.3882, 0.8769], ["O", 0.8382, 0.4851, 0.9194], ["O", 0.7663, 0.7424, 0.7693], ["B", 0.4336, 0.7365, 0.8937], ["Al", 0.3152, 0.8107, 0.9422], ["N", 0.3836, 0.5744, 0.6698], ["N", 0.0045, 0.1098, 0.912], ["B", 0.251, 0.7791, 0.6325], ["O", 0.8479, 0.6737, 0.9646], ["O", 0.9899, 0.7805, 0.6665], ["O", 0.6987, 0.6096, 0.6675], ["O", 0.0002, 0.9883, 0.6214], ["O", 0.2752, 0.366, 0.7466], ["N", 0.9945, 0.987, 0.9648], ["O", 0.3867, 0.3354, 0.9111], ["O", 0.5136, 0.7929, 0.7844], ["O", 0.7723, 0.1345, 0.6899], ["O", 0.2774, 0.8096, 0.6624], ["B", 0.8588, 0.1221, 0.7864], ["Al", 0.0077, 0.1565, 0.9488], ["B", 0.4529, 0.9969, 0.8542], ["Al", 0.3293, 0.7151, 0.783], ["N", 0.488, 0.5172, 0.9612], ["Al", 0.3461, 0.181, 0.683], ["Al", 0.9719, 0.2453, 0.8938], ["O", 0.8106, 0.6504, 0.6204], ["O", 0.035, 0.4321, 0.7277], ["Al", 0.0189, 0.9566, 0.6564], ["N", 0.0222, 0.5069, 0.8325], ["O", 0.7519, 0.3139, 0.8562], ["O", 0.2794, 0.9614, 0.9201]]}, "definitions": "The barrier for holes is the channel's valence edge less the insulator's, and that for electrons is the insulator's conduction edge less the channel's. By our own rule, the glass's valence edge passes over one filled level for every 20 anions, which in oxides usually puts it 0.2 to 0.7 eV under the highest, and with nitrogen can put it further. Its conduction edge passes over up to as many empty levels that are spread over fewer than ten atoms.", "run_times": ["r²SCAN and HSE06 on the channel's crystal (8 atoms): 8 s on 16 vCPUs (Intel Xeon).", "melt, quench and vibrations of the glass with PET-MAD, 6 runs (130 atoms): 1,960 to 3,435 s each on 4 vCPUs (AMD EPYC).", "r²SCAN relaxation of the glass in the DFT code, 6 runs (130 atoms): 309 to 910 s each on 16 vCPUs (Intel Xeon).", "levels of the glass in the DFT code, once with HSE06 and twice with dielectric-dependent PBE0, 6 runs (130 atoms): 255 to 357 s each on 16 vCPUs (Intel Xeon).", "melt and quench of the insulator on the channel with PET-MAD, 10 runs (302 atoms): 657 to 2,088 s each on 16 vCPUs (AMD EPYC, Intel Xeon).", "r²SCAN relaxation of the stack in the DFT code, 10 runs (398 atoms): 173 to 529 s each on 16 vCPUs (Intel Xeon)."]}